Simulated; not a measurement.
{"formula": "NbCoAl", "space_group": "Amm2", "property": "electric field gradients and quadrupole couplings", "method": {"name": "r²SCAN", "program": "dft", "known_error": "In our tests on 74 crystals, none a known magnet or with a U, 83 quadrupole couplings lay typically 10% from the measured ones, but small ones can be far off, and in four salts with nearly degenerate d orbitals Fe's Mössbauer splittings were mostly 1.6 to 3 times too large."}, "notes": ["The gradients are for atoms at rest. Vzz is the tensor's principal value of largest size. A coupling is the size of eQVzz/h, for the isotope's tabulated quadrupole moment Q (Stone, IAEA, INDC(NDS)-0833, 2021). A site's number counts its element's sites in the structure's order.", "The remaining notes are on the crystal's structure and ground state.", "r²SCAN puts the magnetic metals Cr, Fe and Co too low in energy beside many of their compounds, so one that has been made can seem unstable, most of all where that element is among its competing phases.", "r²SCAN can give a metal moments that are too large, or that the real one lacks, and can choose the wrong order."], "caution": "Some of these results are doubtful; see the notes after them.", "structure": {"cell": {"a": 7.958, "b": 5.025, "c": 8.43}, "sites": [["Nb", "4c", 0.1759, 0, 0], ["Nb", "4c", 0.2962, 0, 0.3296], ["Co", "2a", 0, 0, 0.4936], ["Co", "2b", 0.5, 0, 0.8268], ["Co", "4d", 0, 0.2412, 0.2509], ["Al", "4c", 0.2392, 0, 0.6723], ["Al", "4e", 0.5, 0.2431, 0.0717]], "relaxed_in": "r²SCAN", "starting_structure": "a calculated one from the Materials Project"}, "values": {"sites": {"Nb1": {"Vzz_1e21_V_per_m2": 2.68, "asymmetry": 0.76, "isotope": "93Nb", "quadrupole_coupling_size_MHz": 20.8, "highest_NQR_line_MHz": 3.29}, "Nb2": {"Vzz_1e21_V_per_m2": 1.4, "asymmetry": 0.79, "isotope": "93Nb", "quadrupole_coupling_size_MHz": 10.9, "highest_NQR_line_MHz": 1.72}, "Co1": {"Vzz_1e21_V_per_m2": 1.75, "asymmetry": 0.87, "isotope": "59Co", "quadrupole_coupling_size_MHz": 17.8, "highest_NQR_line_MHz": 3.49}, "Co2": {"Vzz_1e21_V_per_m2": -2.14, "asymmetry": 0.9, "isotope": "59Co", "quadrupole_coupling_size_MHz": 21.7, "highest_NQR_line_MHz": 4.25}, "Co3": {"Vzz_1e21_V_per_m2": -2.31, "asymmetry": 0.53, "isotope": "59Co", "quadrupole_coupling_size_MHz": 23.5, "highest_NQR_line_MHz": 4.88}, "Al1": {"Vzz_1e21_V_per_m2": -1.05, "asymmetry": 0.07, "Vzz_axis": "towards a neighbouring Co", "isotope": "27Al", "quadrupole_coupling_size_MHz": 3.73, "highest_NQR_line_MHz": 1.12}, "Al2": {"Vzz_1e21_V_per_m2": -1.29, "asymmetry": 0.08, "isotope": "27Al", "quadrupole_coupling_size_MHz": 4.57, "highest_NQR_line_MHz": 1.37}}}, "ground_state": {"method": "r²SCAN", "program": "dft", "energy_above_hull_meV_per_atom": 112, "magnetic_order": "antiferromagnetic"}, "notes_on_the_results": {"notes": ["By Löwdin's projections, Al1's p orbital along the axis of Vzz holds 0.89 electrons, and the two across it 0.83 each on average; Al2's p orbital along the axis of Vzz holds 0.89 electrons, and the two across it 0.79 each on average. These counts move charge from anions to cations, so they compare only between sites with like neighbours, and to about 0.03 electron. In our tests an imbalance of under 0.2 electron followed the gradient poorly.", "At Nb1, Nb2, Co1, Co2 and Co3, a coarser mesh of k-points may change the gradient by up to a quarter, or by 0.04 × 10²¹ V/m² where it is small.", "The gradients are those of the magnetic state, whose order, uneven filling of the orbitals or slight distortion can give a site a gradient or an asymmetry that the structure's symmetry forbids. Where it makes a site's atoms differ, the largest is given. Vzz runs from −1.29 to −1.11 at Al2 and from −2.31 to −1.77 at Co3. An NQR line leaves out the hyperfine field of that order, which would split it.", "Where the asymmetry is near 1, Vzz's sign and axis say little.", "The remaining notes are on the crystal's structure and ground state.", "In its magnetic order, a distortion strains the crystal by up to 0.4% and shifts atoms by up to 0.02 Å, which is averaged out in the structure that is given."]}, "run_times": {"this_property": ["r²SCAN single point with electric field gradients, 2 runs (24 atoms, spin-polarised): 2.9 min (280 k-points) and 5.0 min (560 k-points) on 16 vCPUs (AMD EPYC).", "r²SCAN single point (24 atoms, 280 k-points, spin-polarised): 3.3 min on 16 vCPUs (AMD EPYC).", "Together these used 3.0 vCPU-hours."]}}